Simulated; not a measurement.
{"formula": "La3CuZn2", "space_group": "P4/mmm", "property": "magnetic ground state among collinear orders", "method": {"name": "r²SCAN", "program": "dft", "known_error": "On metals with no moment on V to Ni or in an f shell in our tests, it told rightly whether a magnet has a net moment or is an antiferromagnet in 4 of 7, gave moments to 7 of 18 that have no magnetic order, and made weak magnets' moments several times too large. Its competing phases and elements may have used any of our builds. Put on one zero, their energies agreed within 0.13 meV per atom in nine of ten, but about one magnetic run in fifty ended in another state."}, "values": {"magnetic_order": "none", "kind_of_order_is_decided_in_this_method": true, "net_moment_μB_per_formula_unit": 0.0}, "structure": {"cell": {"a": 3.729, "c": 11.1}, "sites": [["La", "1a", 0, 0, 0], ["La", "2g", 0, 0, 0.3403], ["Cu", "1d", 0.5, 0.5, 0.5], ["Zn", "2h", 0.5, 0.5, 0.1675]], "relaxed_in": "r²SCAN", "starting_structure": "a calculated one from the Alexandria database"}, "ground_state": {"method": "r²SCAN", "program": "dft", "energy_above_hull_meV_per_atom": 21}, "notes_on_the_results": {"notes": ["No lower state came from starting with parallel or opposed spins."]}}